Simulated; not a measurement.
{"formula": "GaAlN2", "space_group": "I-42d", "property": "shifts of the vibrations at Γ with pressure", "method": {"name": "harmonic modes at Γ, from force constants by perturbation theory in r²SCAN, in cells with 2% less and more volume, with the shape and atoms relaxed", "program": "The DFT code, with our own scripts for the modes and their slopes", "known_error": "In our tests on 14 insulators without moments, half of 62 measured slopes, all under 10 cm⁻¹ per GPa, were met within 0.4, and nine in ten within 1.1."}, "notes": ["A Grüneisen parameter is −d ln ν/d ln V, and a slope is that times the frequency over the bulk modulus, both at zero pressure and 0 K.", "Polar modes are taken at their transverse frequencies.", "In our tests, two codes' Grüneisen parameters differed by up to 0.15 for lines above 170 cm⁻¹, and mostly by up to 0.4 for those from 90 to 150, and none under 90 was compared.", "The remaining notes are on the crystal's structure and ground state.", "The gap in r²SCAN is typically 20 to 30% too narrow, by our tests."], "caution": "The crystal's structure or ground state is in some doubt; see the notes after the results.", "structure": {"cell": {"a": 4.432, "c": 8.871}, "sites": [["Ga", "4a", 0, 0, 0], ["Al", "4b", 0, 0, 0.5], ["N", "8d", 0.2626, 0.25, 0.125]], "relaxed_in": "r²SCAN", "starting_structure": "a calculated one from the Alexandria database"}, "values": {"highest_mode_slope_cm-1_per_GPa": 5.0, "highest_mode_gruneisen_parameter": 1.42, "least_gruneisen_parameter_of_modes_from_50_cm-1": 0.33, "modes": [{"frequency_cm-1": 222, "symmetry": "E", "allowed_in": "Raman and infrared", "gruneisen_parameter": 0.33, "slope_cm-1_per_GPa": 0.4, "kinetic_energy_and_motion": "Ga 89%"}, {"frequency_cm-1": 251, "symmetry": "B1", "allowed_in": "Raman", "gruneisen_parameter": 0.69, "slope_cm-1_per_GPa": 0.8, "kinetic_energy_and_motion": "Ga 87%"}, {"frequency_cm-1": 283, "symmetry": "B2", "allowed_in": "Raman and infrared", "gruneisen_parameter": 0.68, "slope_cm-1_per_GPa": 0.9, "kinetic_energy_and_motion": "Al 47%, Ga 38%"}, {"frequency_cm-1": 348, "symmetry": "E", "allowed_in": "Raman and infrared", "gruneisen_parameter": 0.59, "slope_cm-1_per_GPa": 1.0, "kinetic_energy_and_motion": "Al 50%, Ga 32%, N 17%"}, {"frequency_cm-1": 430, "symmetry": "E", "allowed_in": "Raman and infrared", "gruneisen_parameter": 0.81, "slope_cm-1_per_GPa": 1.7, "kinetic_energy_and_motion": "Al 71%, Ga 15%"}, {"frequency_cm-1": 510, "symmetry": "B1", "allowed_in": "Raman", "gruneisen_parameter": 0.83, "slope_cm-1_per_GPa": 2.1, "kinetic_energy_and_motion": "Al 79%"}, {"frequency_cm-1": 589, "symmetry": "E", "allowed_in": "Raman and infrared", "gruneisen_parameter": 1.38, "slope_cm-1_per_GPa": 4.0, "kinetic_energy_and_motion": "N 87%; stretches Ga–N"}, {"frequency_cm-1": 602, "symmetry": "B2", "allowed_in": "Raman and infrared", "gruneisen_parameter": 1.31, "slope_cm-1_per_GPa": 3.9, "kinetic_energy_and_motion": "N 79%, Al 16%; stretches Ga–N"}, {"frequency_cm-1": 635, "symmetry": "E", "allowed_in": "Raman and infrared", "gruneisen_parameter": 1.52, "slope_cm-1_per_GPa": 4.7, "kinetic_energy_and_motion": "N 75%, Al 23%; stretches Al–N and Ga–N"}, {"frequency_cm-1": 646, "symmetry": "A2", "allowed_in": "neither Raman nor infrared", "gruneisen_parameter": 1.31, "slope_cm-1_per_GPa": 4.2, "kinetic_energy_and_motion": "N 100%; stretches Ga–N"}, {"frequency_cm-1": 653, "symmetry": "A1", "allowed_in": "Raman", "gruneisen_parameter": 1.29, "slope_cm-1_per_GPa": 4.1, "kinetic_energy_and_motion": "N 100%; stretches Ga–N and Al–N"}, {"frequency_cm-1": 688, "symmetry": "E", "allowed_in": "Raman and infrared", "gruneisen_parameter": 1.58, "slope_cm-1_per_GPa": 5.3, "kinetic_energy_and_motion": "N 78%, Al 22%; stretches Al–N"}, {"frequency_cm-1": 709, "symmetry": "B1", "allowed_in": "Raman", "gruneisen_parameter": 1.38, "slope_cm-1_per_GPa": 4.8, "kinetic_energy_and_motion": "N 88%; stretches Al–N and Ga–N"}, {"frequency_cm-1": 716, "symmetry": "A2", "allowed_in": "neither Raman nor infrared", "gruneisen_parameter": 1.17, "slope_cm-1_per_GPa": 4.1, "kinetic_energy_and_motion": "N 100%; stretches Al–N"}, {"frequency_cm-1": 725, "symmetry": "B2", "allowed_in": "Raman and infrared", "gruneisen_parameter": 1.42, "slope_cm-1_per_GPa": 5.0, "kinetic_energy_and_motion": "N 84%, Al 16%; stretches Al–N"}], "bulk_modulus_GPa": 204, "percent_change_of_axes_for_1_percent_of_volume": {"a": 0.34, "c": 0.32}}, "ground_state": {"method": "r²SCAN", "program": "dft", "energy_above_hull_meV_per_atom": 14, "magnetic_order": "none"}, "notes_on_the_results": {"notes": ["A separate calculation of its harmonic spectrum, by frozen waves, found no imaginary mode at its own wavevectors.", "The remaining notes are on the crystal's structure and ground state.", "Another structure of this formula, one from the Materials Project in space group P3m1, lies 6 meV per atom below the crystal."]}, "run_times": {"this_property": ["r²SCAN relaxation in a fixed cell, 5 runs (8 atoms, 432 k-points): from 9 s (1 step) to 11 s (2 steps) on 4 vCPUs (AMD EPYC), summing to 49 s.", "r²SCAN DFPT Γ-point phonons with their ground state, 3 runs (8 atoms, 5×5×5 k-mesh): 21 to 22 s each on 4 vCPUs (AMD EPYC), summing to 64 s.", "Together these used 7.5 vCPU-minutes."]}}